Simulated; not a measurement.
{"formula": "Ir2FeGa", "space_group": "Fm-3m", "property": "relaxed structure and formation energy", "method": {"name": "r²SCAN", "program": "our DFT code", "known_error": "On magnetic metals in our tests, it missed measured formation enthalpies by 0.08 eV per atom and volumes by 2% on average. Its competing phases and elements may have used one too. Put on one zero, their energies agreed within 0.13 meV per atom in nine of ten, but about one magnetic run in fifty ended in another state."}, "notes": ["A learned potential took the relaxation's first steps, and DFT finished it. No distortion of lower symmetry was looked for, except any that an order of spins or orbitals brings, so the crystal may be unstable against one.", "The values with spin–orbit coupling rest on a further run, with no atom moved and the spins started along c. All the others leave it out. In our tests on six compounds, our DFT code and VASP differed by 0.01 eV per atom on average in the coupling's effect on the formation energy.", "The hull is built from a list of measured and predicted phases of these elements, in the same method. Most of those were relaxed by a learned potential and then loosely by DFT, which in a few left the potential's cell as it was.", "In our tests the cohesive energies of 22 transition metals missed by 0.4 eV per atom on average, and a compound carries its elements' errors in proportion.", "The states at the Fermi level are averaged over about 0.1 eV.", "Our list of phases has no other structure of this formula, so none was compared.", "The relaxed crystal is itself among the listed phases, one from the Materials Project.", "r²SCAN puts the magnetic metals Cr, Fe and Co too low in energy beside many of their compounds, so one that has been made can seem unstable, most of all where that element is among its competing phases. In our tests, the formation energies of CoSb, Co₂P, Zr₂Co, HfCo₂, FeGe, FeSi and Cr₃Si lay about 0.1 to 0.2 eV per atom above measured ones, but those of Pt's alloys with Cr or Fe (CrPt₃, FePt, FePt₃ and Fe₃Pt) lay about as far below.", "r²SCAN can give a metal moments that are too large, or that the real one lacks, and can choose the wrong order."], "structure": {"cell": {"a": 6.027}, "sites": [["Ir", "8c", 0.25, 0.25, 0.25], ["Fe", "4a", 0, 0, 0], ["Ga", "4b", 0.5, 0.5, 0.5]], "relaxed_in": "r²SCAN", "before_relaxation": {"source": "a calculated one from the Open Quantum Materials Database", "space_group": "Fm-3m", "cell": {"a": 6.064}, "sites": [["Ir", "8c", 0.25, 0.25, 0.25], ["Fe", "4a", 0, 0, 0], ["Ga", "4b", 0.5, 0.5, 0.5]]}}, "values": {"formation_energy_eV_per_atom": -0.35, "energy_above_hull_meV_per_atom": 0, "cohesive_energy_eV_per_atom": 5.79, "band_gap_eV": 0.0, "states_at_fermi_level_per_eV_per_atom": 0.52, "unenhanced_sommerfeld_coefficient_mJ_per_K2_per_mol_of_atoms": 1.23, "density_g_per_cm3": 15.47, "volume_Å3_per_atom": 13.68, "magnetic_order": "ferromagnetic", "kind_of_order_is_decided_in_this_method": true, "net_moment_μB_per_formula_unit": 4.54, "formation_energy_with_spin_orbit_eV_per_atom": -0.329, "band_gap_with_spin_orbit_eV": 0.0, "states_at_fermi_level_with_spin_orbit_per_eV_per_atom": 0.52, "dimensions_of_bonding": 3, "is_polar": false, "nearest_neighbours_Å": {"Ir–Fe": 2.61, "Ir–Ga": 2.61}, "neighbours": {"Ir": "4 Ga at 2.61 Å, 4 Fe at 2.61 Å and 6 Ir at 3.01 Å", "Fe": "8 Ir at 2.61 Å and 6 Ga at 3.01 Å", "Ga": "8 Ir at 2.61 Å and 6 Fe at 3.01 Å"}, "lowest_mixture_of_other_formulas": [{"formula": "FeIr4Ga3", "space_group": "P4/mmm", "share_of_atoms": 0.667, "formation_energy_eV_per_atom": -0.39, "structure_is_from": "Alexandria"}, {"formula": "FeIr", "space_group": "Pm-3m", "share_of_atoms": 0.333, "formation_energy_eV_per_atom": -0.2, "structure_is_by_analogy": true}], "energy_above_that_mixture_meV_per_atom": -23}, "notes_on_the_results": {"notes": ["The formation energy is relative to fcc Ir, ferromagnetic bcc Fe and α-Ga."]}, "run_times": {"relaxation_and_ground_state": ["The learned potential PET-OMat, first guess at the structure, which DFT may not use (4 atoms): 10 s on 4 vCPUs (AMD EPYC).", "Our DFT code, r²SCAN single point, 7 runs: from 5 s (4 atoms, 9×9×9 k-mesh, light settings) to 26 s (8 atoms, 768 k-points, spin-polarised) on 4 vCPUs (AMD EPYC), summing to 78 s.", "Our DFT code, r²SCAN single point, 3 runs (16 atoms, spin-polarised): from 9 s (256 k-points, light settings) to 12 s (432 k-points) on 16 vCPUs (AMD EPYC), summing to 31 s.", "Our DFT code, r²SCAN relaxation (4 atoms, 9×9×9 k-mesh, spin-polarised, 5 steps): 10 s on 4 vCPUs (AMD EPYC).", "Our DFT code, r²SCAN relaxation, 3 runs (spin-polarised): from 8 s (4 atoms, 16×16×16 k-mesh, 4 steps) to 16 s (16 atoms, 196 k-points, 6 steps) on 16 vCPUs (AMD EPYC), summing to 34 s.", "Our DFT code, r²SCAN single point (4 atoms, 9×9×9 k-mesh, spin-polarised, light settings): 8 s on 4 vCPUs (AMD EPYC).", "Our DFT code, r²SCAN single point with band energies, 3 runs (4 atoms, 16×16×16 k-mesh, spin-polarised): from 14 s (bands at 9 k-points) to 15 s (bands at 11 k-points) on 4 vCPUs (AMD EPYC), summing to 44 s.", "Our DFT code, r²SCAN single point with density of states (4 atoms, 14×14×14 k-mesh, spin-polarised): 12 s on 4 vCPUs (AMD EPYC).", "Our DFT code, r²SCAN+SOC single point with density of states (4 atoms, 14×14×14 k-mesh): 70 s on 16 vCPUs (Intel Xeon).", "Together these used 47 vCPU-minutes."]}}